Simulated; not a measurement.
{"formula": "C12H10Cl2N2O4Pd", "space_group": "P-1", "property": "spin–orbit splittings at the band edges", "method": {"name": "r²SCAN with spin–orbit coupling", "program": "dft", "known_error": "In our tests on 11 semiconductors with no atom heavier than tellurium, r²SCAN's split-off energies were typically 5% under the measured ones (in Carrier and Wei, arXiv:cond-mat/0403409), while its gaps are usually too narrow, and its spin splittings have had only one test against measurement (Sakano et al., arXiv:1205.3005)."}, "notes": ["The bands, and so the gap, were made self-consistent with spin–orbit coupling, with no atom moved.", "The crystal has an inversion, which with time reversal keeps every level twofold, so no band's spins are split.", "Coordinates of k are in the reciprocal axes of the conventional cell."], "caution": "The crystal's structure or ground state is in some doubt; see the notes after the results.", "structure": {"cell": {"a": 3.773, "b": 7.52, "c": 12.157, "alpha": 75.25, "beta": 91.82, "gamma": 80.61}, "sites": [["N", "2i", 0.0292, 0.9025, 0.8602], ["H", "2i", -0.0193, 0.5035, 0.7919], ["H", "2i", 0.1405, 0.339, 0.0535], ["H", "2i", 0.185, 0.1402, 0.7622], ["H", "2i", 0.3208, 1.0033, 0.5974], ["H", "2i", 0.3495, 0.4056, 0.5602], ["Pd", "1a", 0, 0, 0], ["C", "2i", 0.0368, 0.27, 0.1321], ["C", "2i", 0.0292, 0.6446, 0.7807], ["C", "2i", 0.1426, 1.0008, 0.7632], ["C", "2i", 0.1687, 0.7404, 0.6831], ["C", "2i", 0.2162, 0.9237, 0.6727], ["C", "2i", 0.2925, 0.6431, 0.5958], ["O", "2i", 0.2237, 0.4733, 0.6144], ["O", "2i", 0.4579, 0.7163, 0.5154], ["Cl", "2i", 0.3806, 0.7313, 0.1023]], "relaxed_in": "r²SCAN+rVV10", "starting_structure": "a measured one from the Crystallography Open Database"}, "values": {"r²SCAN_gap_without_the_coupling_eV": 1.56, "r²SCAN_gap_with_the_coupling_eV": 1.53, "valence_top_at": "zone-boundary point k = (0.5, 0.5, 0.5)", "conduction_bottom_at": "near k = (0.11, −0.08, 0.33)", "valence_spin_splitting_meV": 0, "valence_spin_splitting_coefficient_α_eV_Å": 0, "conduction_spin_splitting_meV": 0, "conduction_spin_splitting_coefficient_α_eV_Å": 0}, "ground_state": {"method": "r²SCAN+rVV10", "program": "dft", "energy_above_hull_meV_per_atom": 204, "magnetic_order": "none"}, "notes_on_the_results": {"notes": ["Without the coupling, neither edge is a threefold level that lies clear of the other bands, so no split-off energy is given.", "The remaining notes are on the crystal's structure and ground state.", "Its volume ends 7% smaller than in the measured structure from which it began. The calculation leaves out thermal and zero-point expansion.", "In our tests on crystals of molecules, so narrow a gap in r²SCAN+rVV10 was typically 25 to 40% narrower than HSE06's."]}, "run_times": {"this_property": ["r²SCAN single point, 2 runs (31 atoms): 6 s (30 k-points) and 13 s (150 k-points) on 16 vCPUs (AMD EPYC).", "r²SCAN single point with band energies, 2 runs (31 atoms, 30 k-points): 7 s (bands at 67 k-points) and 15 s (bands at 141 k-points) on 16 vCPUs (AMD EPYC).", "r²SCAN+SOC single point with band energies (31 atoms, 30 k-points, with a search for the band edges over many further k-points): 18 s on 16 vCPUs (AMD EPYC).", "Together these used 16 vCPU-minutes."]}}